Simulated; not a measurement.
{"formula": "Bi5Os2O12", "space_group": "C2/m", "property": "a calculation that gave no result", "of": {"calculation": "a fit to the energies of spin orders", "settings": {"transition": "Néel"}}, "method": {"name": "a fit to the energies of spin orders, for the crystal as relaxed in r²SCAN", "program": "The DFT code for the ground state"}, "notes": ["The remaining notes are on the crystal's structure and ground state.", "The ground state's band edges weren't searched for again with spin–orbit coupling, so its gap with that may be too wide. The ground state's two gaps alone don't show whether spin–orbit coupling has inverted the bands.", "The magnetic orders were compared without spin–orbit coupling, which is strong on Os, and can change which is lowest.", "r²SCAN can choose the wrong magnetic order, or give one to a crystal that really has none."], "caution": "The crystal's structure or ground state is in some doubt; see the notes after the results.", "structure": {"cell": {"a": 13.167, "b": 5.716, "c": 7.9, "beta": 110.24}, "sites": [["Bi", "2a", 0, 0, 0], ["Bi", "4i", 0.3017, 0, 0.1543], ["Bi", "4i", 0.3063, 0, 0.6803], ["Os", "4h", 0, 0.2202, 0.5], ["O", "4i", 0.0097, 0, 0.3106], ["O", "4i", 0.4981, 0, 0.657], ["O", "8j", 0.1532, 0.2484, 0.0921], ["O", "8j", 0.1595, 0.2427, 0.6117]], "relaxed_in": "r²SCAN", "starting_structure": "a calculated one from the Alexandria database"}, "ground_state": {"method": "r²SCAN", "program": "dft", "energy_above_hull_meV_per_atom": 50, "magnetic_order": "antiferromagnetic"}, "notes_on_the_results": {"notes": ["The calculation in r²SCAN gave no ordering temperature. The couplings were to be fitted to the energies of collinear orders. 15 runs were made, in cells of up to 38 atoms, of which 8 are left out, for moments that changed their sizes or directions. The k-meshes have 36 to 40 points. That leaves too few to fix the couplings, so there are no values. Spins that turn over or change size with their order don't follow a Heisenberg model.", "The remaining notes are on the crystal's structure and ground state.", "Without a U, the gap in r²SCAN of a compound with moments on an open d shell can be several times too narrow."]}, "run_times": {"this_calculation": ["r²SCAN single point, 25 runs (spin-polarised): from 12 s (19 atoms, 72 k-points) to 56 s (38 atoms, 36 k-points) on 16 vCPUs (Intel Xeon), summing to 13 min."]}}